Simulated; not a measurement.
{"formula": "Rb5Ti2F12", "space_group": "P1", "property": "magnetic ground state among collinear orders", "method": {"name": "r²SCAN+U (U = 1.4 eV on Ti)", "program": "dft", "known_error": "On oxides and halides with a U in our tests, it told rightly whether a magnet has a net moment or is an antiferromagnet in 158 of 184, missed measured ordered moments by 0.3 μB on average, and gave an order to 10 of 11 that really have none. Its competing phases and elements may have used any of our builds. Put on one zero, their energies agreed within 0.13 meV per atom in nine of ten, but about one magnetic run in fifty ended in another state."}, "notes": ["The moments are spins alone, and a site's is that within a sphere whose radius is about 0.4 of its atom's shortest bond.", "A label such as Ti2 counts that element's sites, in the structure's order.", "In our tests on five chlorides and bromides, the gap in r²SCAN with a U was up to 1.5 eV too narrow. We have tested no fluoride, whose gap may be several eV too narrow.", "A U can give moments to a compound with one d electron that really has none, as it does the metal SrVO₃, and VO₂, whose ions really pair."], "caution": "Some of these results are doubtful; see the notes after them.", "structure": {"cell": {"a": 6.247, "b": 7.352, "c": 8.674, "alpha": 84.7, "beta": 84.65, "gamma": 67.57}, "sites": [["Rb", "1a", 0, 0, 0], ["Rb", "1a", 0.0425, 0.844, 0.4348], ["Rb", "1a", 0.2952, 0.4072, 0.1056], ["Rb", "1a", 0.525, 0.815, 0.7427], ["Rb", "1a", 0.7632, 0.3937, 0.3853], ["Ti", "1a", 0.2196, 0.3602, 0.6549], ["Ti", "1a", 0.5373, 0.9013, 0.2096], ["F", "1a", 0.1414, 0.1523, 0.6018], ["F", "1a", 0.1322, 0.3013, 0.8595], ["F", "1a", 0.2824, 0.4332, 0.4468], ["F", "1a", 0.2738, 0.5751, 0.7254], ["F", "1a", 0.2023, 1.0916, 0.2353], ["F", "1a", 0.5305, 0.1986, 0.6656], ["F", "1a", 0.4114, 0.7155, 0.1343], ["F", "1a", 0.5225, 0.805, 0.4231], ["F", "1a", 0.5581, 0.9965, -0.0047], ["F", "1a", 0.6736, 0.0984, 0.2567], ["F", "1a", 0.9119, 0.539, 0.6251], ["F", "1a", 0.8685, 0.7053, 0.1884]], "relaxed_in": "r²SCAN+U (U = 1.4 eV on Ti)", "starting_structure": "a calculated one from the Alexandria database"}, "values": {"magnetic_order": "ferromagnetic", "kind_of_order_is_decided_in_this_method": false, "net_moment_μB_per_formula_unit": 1.0, "magnetisation_T": 0.032, "site_moments_μB": {"Ti2": 0.7}, "list_of_orders": [{"order": "spins opposed in all of the Ti2–Ti2 pairs at 6.25 Å, all at 7.35 Å and none at 8.67 Å", "energy_meV_per_magnetic_atom": -0.1}, {"order": "spins opposed in all of the Ti2–Ti2 pairs at 6.25 Å, all at 7.35 Å and all at 8.67 Å", "energy_meV_per_magnetic_atom": -0.1}, {"order": "spins opposed in all of the Ti2–Ti2 pairs at 6.25 Å, none at 7.35 Å and none at 8.67 Å", "energy_meV_per_magnetic_atom": -0.1}, {"order": "spins opposed in all of the Ti2–Ti2 pairs at 6.25 Å, none at 7.35 Å and all at 8.67 Å", "energy_meV_per_magnetic_atom": -0.1}, {"order": "parallel spins", "energy_meV_per_magnetic_atom": 0}]}, "ground_state": {"method": "r²SCAN+U", "program": "dft", "energy_above_hull_meV_per_atom": 35}, "notes_on_the_results": {"notes": ["By their coarse meshes of k-points, the list's energies can be several meV off.", "The lowest orders that were compared lie within 1 meV per magnetic atom of each other, so in this method the crystal would order only below about 10 K, if at all, unless other pairs of spins couple more strongly.", "The crystal's relaxation moved far from the starting structure.", "The magnetic order is undecided, since the lowest states are too close to rank with confidence. One of them has opposed spins and no net moment, and the values are for another.", "No state is clearly lower than this one, of those found from 13 collinear starts. The list's distances and energies, per magnetic atom, are from rougher runs with fewer k-points, on the structure relaxed from parallel spins. With the full k-points, and relaxed only where that promised a gain, the best other state lies 0.1 meV per magnetic atom lower. That is so slight that parallel spins are shown by convention. The list leaves out further states, from 0.0 up. The atoms that count as magnetic here are half of the Ti.", "The electrons with a U may settle in several states, and this is the lowest that a search found in this cell."]}}